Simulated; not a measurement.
{"series": "ZrO2 with n Gd on cation sites, n Ga on cation sites and n anion vacancies, in a cell of 32 formula units, stress-free", "what_changes": "the number n", "about": "These values are gathered from the members' own records, and the series may have further members that aren't given here. A pair of members is compared in the methods that have both. The methods disagree on it if two put it in opposite orders, each by more than any stated margin, and it's otherwise too close to tell if one is within that margin. Signs are counted likewise. A percentage is null where the mean size is within the margin. Agreement between methods doesn't show that they're right.", "quantities": [{"quantity": "the monoclinic (P2₁/c) phase's energy over the polar phase's, in meV per formula unit", "methods_and_checks": ["DFT, from structures that the learned potential PET-MAD proposed. Each semilocal functional has its own relaxations, and any other method is a single point on those of r²SCAN+rVV10. The nearest checks against measurements follow, for r²SCAN+rVV10. The tetragonal phase's energy over the monoclinic's at 0 K, against the heats of that change in hot HfO2 and ZrO2: 28% too high on 2 values (mark 30%); the change is 98% off. This missed our marks. Whether the dopants with which one lab found a high remanent polarisation (Y, La, Sr, Ba, Nd, Sm and Er) favour polar over monoclinic HfO2, at 6.25%, more than those with a low one (Al, Ga, In, Mg, Co and Ni): 42 of 42 pairs go the right way. This met our marks. The order within either group wasn't tested. Which way HfO2's phases move with more Y, Sr, Ba, Mg or Ce, against experiment: 5 of 6 go the right way. This met our marks. The wrong one is Mg's."], "members": [{"member": "n = 0 (Zr32O64)", "r²SCAN+rVV10": -34.2, "r²SCAN": -50.4, "PBEsol": -52.7, "LDA": -39.5, "HSE06": -62.7, "RPA@r²SCAN": -39.3}, {"member": "n = 1 (Zr30GdGaO63)", "r²SCAN+rVV10": -26.2, "r²SCAN": -42.2, "PBEsol": -44.3, "LDA": -30.1, "HSE06": -54.5}, {"member": "n = 2 (Zr28Gd2Ga2O62)", "note": "The polar phase isn't kept in LDA.", "r²SCAN": -30.0, "PBEsol": -32.1, "HSE06": -43.4}]}, {"quantity": "the tetragonal (P4₂/nmc) phase's energy over the polar phase's, in meV per formula unit", "methods_and_checks": ["DFT, from structures that the learned potential PET-MAD proposed. Each semilocal functional has its own relaxations, and any other method is a single point on those of r²SCAN+rVV10. The nearest checks against measurements follow, for r²SCAN+rVV10. The tetragonal phase's energy over the monoclinic's at 0 K, against the heats of that change in hot HfO2 and ZrO2: 28% too high on 2 values (mark 30%); the change is 98% off. This missed our marks. Whether the dopants with which one lab found a high remanent polarisation (Y, La, Sr, Ba, Nd, Sm and Er) favour polar over monoclinic HfO2, at 6.25%, more than those with a low one (Al, Ga, In, Mg, Co and Ni): 42 of 42 pairs go the right way. This met our marks. The order within either group wasn't tested. Which way HfO2's phases move with more Y, Sr, Ba, Mg or Ce, against experiment: 5 of 6 go the right way. This met our marks. The wrong one is Mg's."], "members": [{"member": "n = 0 (Zr32O64)", "r²SCAN+rVV10": 26.8, "r²SCAN": 30.4, "PBEsol": 26.0, "LDA": 10.1, "HSE06": 31.7, "RPA@r²SCAN": 24.3}, {"member": "n = 1 (Zr30GdGaO63)", "r²SCAN+rVV10": -8.8, "r²SCAN": -4.0, "PBEsol": -7.0, "LDA": -23.3, "HSE06": -2.3}, {"member": "n = 2 (Zr28Gd2Ga2O62)", "note": "The polar phase isn't kept in LDA.", "r²SCAN": -26.6, "PBEsol": -32.1, "HSE06": -24.9}]}, {"quantity": "the polar phase's gap, in eV", "methods_and_checks": ["DFT, from structures that the learned potential PET-MAD proposed. Each semilocal functional has its own relaxations, and any other method is a single point on those of r²SCAN+rVV10. The gap counts a defect's level. The nearest checks against measurements follow. The HSE06 gap, against a film of Hf0.5Zr0.5O2: 6% too high on 1 value (mark 10%). This met our marks."], "members": [{"member": "n = 0 (Zr32O64)", "r²SCAN+rVV10": 4.4, "r²SCAN": 4.4, "PBEsol": 3.87, "LDA": 3.9, "HSE06": 5.52, "G₀W₀@r²SCAN": 5.76}, {"member": "n = 1 (Zr30GdGaO63)", "r²SCAN+rVV10": 4.01, "r²SCAN": 4.02, "PBEsol": 3.55, "LDA": 3.58, "HSE06": 5.11}, {"member": "n = 2 (Zr28Gd2Ga2O62)", "note": "The polar phase isn't kept in LDA.", "r²SCAN+rVV10": 3.99, "r²SCAN": 4.06, "PBEsol": 3.54, "HSE06": 5.11}], "agreement": {"margin": 0.03, "all methods": {"on_each_member's_sign": {"agree": 3, "disagree": 0}, "on_each_pair's_order": {"agree": 2, "disagree": 0, "too_close_to_tell": 1}}, "r²SCAN against r²SCAN+rVV10": {"on_each_member's_sign": {"agree": 3, "disagree": 0}, "on_each_pair's_order": {"agree": 2, "disagree": 0, "too_close_to_tell": 1}, "mean_difference": 0.0267, "mean_absolute_difference_as_percent_of_the_mean_size": 0.6}, "PBEsol against r²SCAN+rVV10": {"on_each_member's_sign": {"agree": 3, "disagree": 0}, "on_each_pair's_order": {"agree": 2, "disagree": 0, "too_close_to_tell": 1}, "mean_difference": -0.48, "mean_absolute_difference_as_percent_of_the_mean_size": 11.6, "mean_absolute_difference_in_changes_between_members_as_percent_of_their_mean_size": 19.5}, "HSE06 against r²SCAN+rVV10": {"on_each_member's_sign": {"agree": 3, "disagree": 0}, "on_each_pair's_order": {"agree": 2, "disagree": 0, "too_close_to_tell": 1}, "mean_difference": 1.11, "mean_absolute_difference_as_percent_of_the_mean_size": 26.9, "mean_absolute_difference_in_changes_between_members_as_percent_of_their_mean_size": 4.9}, "LDA against r²SCAN+rVV10": {"on_each_member's_sign": {"agree": 2, "disagree": 0}, "on_each_pair's_order": {"agree": 1, "disagree": 0}, "mean_difference": -0.465, "mean_absolute_difference_as_percent_of_the_mean_size": 11.1, "mean_absolute_difference_in_changes_between_members_as_percent_of_their_mean_size": 17.9}}}, {"quantity": "the barrier to uniform reversal by the tetragonal structure, in meV per formula unit", "methods_and_checks": ["DFT, from structures that the learned potential PET-MAD proposed. Each semilocal functional has its own relaxations, and any other method is a single point on those of r²SCAN+rVV10. A barrier is its top over the starting state, so it leaves out the larger climb from any lower structure on the way. Barriers have no measured values. The nearest checks against measurements follow, for r²SCAN+rVV10. The steepest slope of a uniform reversal's energy against its polarisation, on the route where it's least, against the coercive fields along c of (111) HfO2 films with Ce, Y or Zr: 7.7 times as large on 5 values (mark 50%). This missed our marks. Films switch by nuclei and moving walls."], "members": [{"member": "n = 0 (Zr32O64)", "r²SCAN+rVV10": 42.2, "r²SCAN": 40.8, "PBEsol": 41.5, "LDA": 39.0, "HSE06": 41.1, "RPA@r²SCAN": 45.6}, {"member": "n = 1 (Zr30GdGaO63)", "note": "Its own record lists a doubt. In PBEsol the band by the tetragonal structure settled on another way than in r²SCAN+rVV10, so its top (23.9 meV per formula unit) isn't counted as this route's barrier. In LDA the band by the tetragonal structure settled on another way than in r²SCAN+rVV10, so its top (20.2 meV per formula unit) isn't counted as this route's barrier.", "r²SCAN+rVV10": 21.7, "r²SCAN": 21.5, "HSE06": 21.7}, {"member": "n = 2 (Zr28Gd2Ga2O62)", "note": "No value, as the reversed state relaxed to a structure nearer to the tetragonal phase."}], "agreement": {"margin": 2.0, "all methods": {"on_each_member's_sign": {"agree": 2, "disagree": 0}, "on_each_pair's_order": {"agree": 1, "disagree": 0}}, "r²SCAN against r²SCAN+rVV10": {"on_each_member's_sign": {"agree": 2, "disagree": 0}, "on_each_pair's_order": {"agree": 1, "disagree": 0}, "mean_difference": -0.8, "mean_absolute_difference_as_percent_of_the_mean_size": 2.5, "mean_absolute_difference_in_changes_between_members_as_percent_of_their_mean_size": 5.9}, "HSE06 against r²SCAN+rVV10": {"on_each_member's_sign": {"agree": 2, "disagree": 0}, "on_each_pair's_order": {"agree": 1, "disagree": 0}, "mean_difference": -0.55, "mean_absolute_difference_as_percent_of_the_mean_size": 1.7, "mean_absolute_difference_in_changes_between_members_as_percent_of_their_mean_size": 5.4}}}, {"quantity": "the barrier to uniform reversal across the cation planes, in meV per formula unit", "methods_and_checks": ["DFT, from structures that the learned potential PET-MAD proposed. Each semilocal functional has its own relaxations, and any other method is a single point on those of r²SCAN+rVV10. A barrier is its top over the starting state, so it leaves out the larger climb from any lower structure on the way. Barriers have no measured values. The nearest checks against measurements follow, for r²SCAN+rVV10. The steepest slope of a uniform reversal's energy against its polarisation, on the route where it's least, against the coercive fields along c of (111) HfO2 films with Ce, Y or Zr: 7.7 times as large on 5 values (mark 50%). This missed our marks. Films switch by nuclei and moving walls."], "members": [{"member": "n = 0 (Zr32O64)", "r²SCAN+rVV10": 129.1, "r²SCAN": 142.4, "PBEsol": 134.8, "LDA": 130.7, "HSE06": 163.8, "RPA@r²SCAN": 144.0}, {"member": "n = 1 (Zr30GdGaO63)", "r²SCAN+rVV10": 117.7, "r²SCAN": 130.0, "PBEsol": 120.6, "LDA": 117.0, "HSE06": 149.5}, {"member": "n = 2 (Zr28Gd2Ga2O62)", "note": "No value, as the reversed state relaxed to a structure nearer to the tetragonal phase."}], "agreement": {"margin": 2.0, "all methods": {"on_each_member's_sign": {"agree": 2, "disagree": 0}, "on_each_pair's_order": {"agree": 1, "disagree": 0}}, "r²SCAN against r²SCAN+rVV10": {"on_each_member's_sign": {"agree": 2, "disagree": 0}, "on_each_pair's_order": {"agree": 1, "disagree": 0}, "mean_difference": 12.8, "mean_absolute_difference_as_percent_of_the_mean_size": 10.4, "mean_absolute_difference_in_changes_between_members_as_percent_of_their_mean_size": 8.8}, "PBEsol against r²SCAN+rVV10": {"on_each_member's_sign": {"agree": 2, "disagree": 0}, "on_each_pair's_order": {"agree": 1, "disagree": 0}, "mean_difference": 4.3, "mean_absolute_difference_as_percent_of_the_mean_size": 3.5, "mean_absolute_difference_in_changes_between_members_as_percent_of_their_mean_size": 24.6}, "LDA against r²SCAN+rVV10": {"on_each_member's_sign": {"agree": 2, "disagree": 0}, "on_each_pair's_order": {"agree": 1, "disagree": 0}, "mean_difference": 0.45, "mean_absolute_difference_as_percent_of_the_mean_size": 0.9, "mean_absolute_difference_in_changes_between_members_as_percent_of_their_mean_size": 20.2}, "HSE06 against r²SCAN+rVV10": {"on_each_member's_sign": {"agree": 2, "disagree": 0}, "on_each_pair's_order": {"agree": 1, "disagree": 0}, "mean_difference": 33.3, "mean_absolute_difference_as_percent_of_the_mean_size": 26.9, "mean_absolute_difference_in_changes_between_members_as_percent_of_their_mean_size": 25.4}}}, {"quantity": "the barrier on the lowest free path found, in meV per formula unit", "methods_and_checks": ["DFT, from structures that the learned potential PET-MAD proposed. Each semilocal functional has its own relaxations, and any other method is a single point on those of r²SCAN+rVV10. A barrier is its top over the starting state, so it leaves out the larger climb from any lower structure on the way. On a free path the rows of atoms needn't reverse in step, so its barrier depends on the cell's size. The main method is r²SCAN+rVV10. The other methods have only the saddle that is highest in the main one. Barriers have no measured values. The nearest checks against measurements follow, for r²SCAN+rVV10. The steepest slope of a uniform reversal's energy against its polarisation, on the route where it's least, against the coercive fields along c of (111) HfO2 films with Ce, Y or Zr: 7.7 times as large on 5 values (mark 50%). This missed our marks. Films switch by nuclei and moving walls."], "members": [{"member": "n = 0 (Zr32O64)", "note": "Its rows are in step at its top.", "r²SCAN+rVV10": 42.2, "r²SCAN": 40.8, "PBEsol": 41.6, "LDA": 38.3, "HSE06": 40.9}, {"member": "n = 1 (Zr30GdGaO63)", "note": "Its rows are in step at its top.", "r²SCAN+rVV10": 20.6, "r²SCAN": 20.7, "PBEsol": 21.1, "LDA": 18.3, "HSE06": 20.7}, {"member": "n = 2 (Zr28Gd2Ga2O62)", "note": "No value, for a reason that its own record gives."}], "agreement": {"margin": 2.0, "all methods": {"on_each_member's_sign": {"agree": 2, "disagree": 0}, "on_each_pair's_order": {"agree": 1, "disagree": 0}}, "r²SCAN against r²SCAN+rVV10": {"on_each_member's_sign": {"agree": 2, "disagree": 0}, "on_each_pair's_order": {"agree": 1, "disagree": 0}, "mean_difference": -0.65, "mean_absolute_difference_as_percent_of_the_mean_size": 2.4, "mean_absolute_difference_in_changes_between_members_as_percent_of_their_mean_size": 6.9}, "PBEsol against r²SCAN+rVV10": {"on_each_member's_sign": {"agree": 2, "disagree": 0}, "on_each_pair's_order": {"agree": 1, "disagree": 0}, "mean_difference": -0.05, "mean_absolute_difference_as_percent_of_the_mean_size": 1.8, "mean_absolute_difference_in_changes_between_members_as_percent_of_their_mean_size": 5.1}, "LDA against r²SCAN+rVV10": {"on_each_member's_sign": {"agree": 2, "disagree": 0}, "on_each_pair's_order": {"agree": 1, "disagree": 0}, "mean_difference": -3.1, "mean_absolute_difference_as_percent_of_the_mean_size": 9.9, "mean_absolute_difference_in_changes_between_members_as_percent_of_their_mean_size": 7.4}, "HSE06 against r²SCAN+rVV10": {"on_each_member's_sign": {"agree": 2, "disagree": 0}, "on_each_pair's_order": {"agree": 1, "disagree": 0}, "mean_difference": -0.6, "mean_absolute_difference_as_percent_of_the_mean_size": 2.2, "mean_absolute_difference_in_changes_between_members_as_percent_of_their_mean_size": 6.5}}}, {"quantity": "the polarisation that reverses by the tetragonal structure, in μC/cm²", "methods_and_checks": ["DFT, from structures that the learned potential PET-MAD proposed. Each semilocal functional has its own relaxations, and any other method is a single point on those of r²SCAN+rVV10. The nearest checks against measurements follow, for r²SCAN+rVV10. The polarisation by the tetragonal route, against spontaneous ones inferred from Y-doped HfO2 films: 12% off on 3 values (mark 20%). This met our marks. That polarisation, against √3 times the remanent one of (111) HfO2 films with Ce, Y or Zr: 2.1 times as large on 5 values (mark 20%); the changes are 46% off; 2 of 2 go the right way. This missed our marks. A remanent value counts only the part of a film that is polar and switches."], "members": [{"member": "n = 0 (Zr32O64)", "r²SCAN+rVV10": 53.7, "r²SCAN": 51.7, "PBEsol": 54.5, "LDA": 56.4}, {"member": "n = 1 (Zr30GdGaO63)", "r²SCAN+rVV10": 41.8, "r²SCAN": 40.4, "PBEsol": 43.3, "LDA": 43.9}, {"member": "n = 2 (Zr28Gd2Ga2O62)", "note": "No value, as the reversed state relaxed to a structure nearer to the tetragonal phase."}], "agreement": {"margin": 0.3, "all methods": {"on_each_member's_sign": {"agree": 2, "disagree": 0}, "on_each_pair's_order": {"agree": 1, "disagree": 0}}, "r²SCAN against r²SCAN+rVV10": {"on_each_member's_sign": {"agree": 2, "disagree": 0}, "on_each_pair's_order": {"agree": 1, "disagree": 0}, "mean_difference": -1.7, "mean_absolute_difference_as_percent_of_the_mean_size": 3.6, "mean_absolute_difference_in_changes_between_members_as_percent_of_their_mean_size": 5.0}, "PBEsol against r²SCAN+rVV10": {"on_each_member's_sign": {"agree": 2, "disagree": 0}, "on_each_pair's_order": {"agree": 1, "disagree": 0}, "mean_difference": 1.15, "mean_absolute_difference_as_percent_of_the_mean_size": 2.4, "mean_absolute_difference_in_changes_between_members_as_percent_of_their_mean_size": 5.9}, "LDA against r²SCAN+rVV10": {"on_each_member's_sign": {"agree": 2, "disagree": 0}, "on_each_pair's_order": {"agree": 1, "disagree": 0}, "mean_difference": 2.4, "mean_absolute_difference_as_percent_of_the_mean_size": 5.0, "mean_absolute_difference_in_changes_between_members_as_percent_of_their_mean_size": 5.0}}}, {"quantity": "the polarisation that reverses across the cation planes, in μC/cm²", "methods_and_checks": ["DFT, from structures that the learned potential PET-MAD proposed. Each semilocal functional has its own relaxations, and any other method is a single point on those of r²SCAN+rVV10. The nearest checks against measurements follow, for r²SCAN+rVV10. The polarisation by the tetragonal route, against spontaneous ones inferred from Y-doped HfO2 films: 12% off on 3 values (mark 20%). This met our marks. That polarisation, against √3 times the remanent one of (111) HfO2 films with Ce, Y or Zr: 2.1 times as large on 5 values (mark 20%); the changes are 46% off; 2 of 2 go the right way. This missed our marks. A remanent value counts only the part of a film that is polar and switches."], "members": [{"member": "n = 0 (Zr32O64)", "r²SCAN+rVV10": 66.5, "r²SCAN": 67.8, "PBEsol": 66.2, "LDA": 66.1}, {"member": "n = 1 (Zr30GdGaO63)", "r²SCAN+rVV10": 68.1, "r²SCAN": 69.2, "PBEsol": 67.6, "LDA": 68.1}, {"member": "n = 2 (Zr28Gd2Ga2O62)", "note": "No value, as the reversed state relaxed to a structure nearer to the tetragonal phase."}], "agreement": {"margin": 0.3, "all methods": {"on_each_member's_sign": {"agree": 2, "disagree": 0}, "on_each_pair's_order": {"agree": 1, "disagree": 0}}, "r²SCAN against r²SCAN+rVV10": {"on_each_member's_sign": {"agree": 2, "disagree": 0}, "on_each_pair's_order": {"agree": 1, "disagree": 0}, "mean_difference": 1.2, "mean_absolute_difference_as_percent_of_the_mean_size": 1.8, "mean_absolute_difference_in_changes_between_members_as_percent_of_their_mean_size": 12.5}, "PBEsol against r²SCAN+rVV10": {"on_each_member's_sign": {"agree": 2, "disagree": 0}, "on_each_pair's_order": {"agree": 1, "disagree": 0}, "mean_difference": -0.4, "mean_absolute_difference_as_percent_of_the_mean_size": 0.6, "mean_absolute_difference_in_changes_between_members_as_percent_of_their_mean_size": 12.5}, "LDA against r²SCAN+rVV10": {"on_each_member's_sign": {"agree": 2, "disagree": 0}, "on_each_pair's_order": {"agree": 1, "disagree": 0}, "mean_difference": -0.2, "mean_absolute_difference_as_percent_of_the_mean_size": 0.3, "mean_absolute_difference_in_changes_between_members_as_percent_of_their_mean_size": 25.0}}}]}